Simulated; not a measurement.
{"formula": "K2ZrCl4F2", "space_group": "C2/m", "property": "band gap under pressure", "method": {"name": "r²SCAN+rVV10, from cells of slightly less and more volume with the shape and atoms relaxed, at 0 K", "program": "dft", "known_error": "In our tests of r²SCAN on nine mostly stiff crystals without moments, the gap's dE/d ln V was on average 1.0 eV from the measured one and its dE/dP 7 meV per GPa, though a soft crystal's error per GPa can be many times that."}, "notes": ["The remaining notes are on the crystal's structure and ground state.", "The gap of a halide in r²SCAN+rVV10 is typically 25 to 35% too narrow, by our tests."], "caution": "Some of these results are doubtful; see the notes after them.", "structure": {"cell": {"a": 11.264, "b": 7.043, "c": 6.953, "beta": 128.63}, "sites": [["K", "4i", 0.2527, 0, 0.7991], ["Zr", "2a", 0, 0, 0], ["Cl", "8j", 0.0389, 0.2498, 0.2872], ["F", "4i", 0.2172, 0, 0.1466]], "relaxed_in": "r²SCAN+rVV10", "starting_structure": "a calculated one, made by putting other elements into a structure from the Materials Project or the Crystallography Open Database and relaxing it with the learned potential PET-OMat"}, "values": {"gap_slope_with_pressure_meV_per_GPa": -67.0, "gap_slope_with_log_volume_eV": 1.07, "least_direct_gap_slope_with_log_volume_eV": 1.07, "hydrostatic_bulk_modulus_GPa": 15.9}, "ground_state": {"method": "r²SCAN+rVV10", "program": "dft", "energy_above_hull_meV_per_atom": 43, "band_gap_eV": 4.06, "magnetic_order": "none"}, "notes_on_the_results": {"notes": ["With 2% less and more volume (steps of 0.02 in ln V), and the shape and atoms relaxed, the pressure changes by +0.35 and −0.29 GPa, which is a bulk modulus of 15.9 GPa. Each 1% of volume changes a by 0.29%, b by 0.30% and c by 0.20%, and the angles too.", "The r²SCAN+rVV10 gap changes by −21 meV when squeezed and by +22 meV when stretched, so dE/d ln V is 1.07 eV and dE/dP is −67.0 meV per GPa.", "The gap stays direct, so the least direct gap has nearly the same slope.", "A small strain leads to a lower energy, so the structure may be unstable, and these results are for it with its symmetry kept."]}, "run_times": {"this_property": ["r²SCAN+rVV10 relaxation in a fixed cell, 7 runs (9 atoms, 192 k-points): from 5 s (2 steps) to 41 s (4 steps) on 16 vCPUs, summing to 1.9 min.", "r²SCAN+rVV10 single point with band energies (9 atoms, 48 k-points, bands at 68 k-points): 5 s on 16 vCPUs (Intel Xeon).", "r²SCAN+rVV10 single point with band energies, 2 runs (9 atoms, 48 k-points, bands at 59 k-points): 16 s each on 4 vCPUs (Intel Xeon).", "Together these used 34 vCPU-minutes."]}}